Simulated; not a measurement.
{"series": "recombinative desorption, as the crystal changes (reaction: CH₃* + H* → CH₄(g); face: (0001); cover of the other sites: H; site: two neighbouring top atoms)", "what_changes": "the crystal", "about": "These values are gathered from the members' own records, and the series may have further members that aren't given here. A pair of members is compared in the methods that have both. The methods disagree on it if two put it in opposite orders, each by more than any stated margin, and it's otherwise too close to tell if one is within that margin. Signs are counted likewise. A percentage is null where the mean size is within the margin. Agreement between methods doesn't show that they're right.", "quantities": [{"quantity": "the barrier from the lowest earlier minimum on the surface to the saddle, in eV", "methods_and_checks": ["Plane-wave PAW DFT on slabs in VASP 6.6.1, with no zero-point terms. A learned potential proposed the structures, r²SCAN+rVV10 converged them, and any other method is a single point on those. This sort of step missed our check against measurements. Against 6 measured barriers to the desorption of H₂ from Si, Ge and diamond, and of HCl and HBr from Ge, with zero-point terms added and the lowest of our mechanisms for each, r²SCAN+rVV10 was off by 0.33 eV on average (15% of their mean size), and too high in 4. On the same structures the error was 0.34 eV (15%) in HSE06-D3(BJ), 0.43 eV (19%) in rev-vdW-DF2, 0.49 eV (21%) in RPBE. Of 8 differences over 0.3 eV between those cases, r²SCAN+rVV10 had the right sign in 8, and was off by 0.63 eV (39%) on average. Most of the references rest on desorption peaks with an assumed prefactor, and are uncertain by about 15%. The largest misses, on diamond, are each for one mechanism. These checks, and any counts of repeated searches, are from calculations in our DFT code, another code. On our DFT code's structures for 81 cases, VASP's barriers and energies differed from that code's by a mean 0.016 eV in r²SCAN+rVV10 (1.4% of their mean size), by 0.009 eV or less in HSE06-D3(BJ) and RPBE (under 1%), and by 0.031 eV in rev-vdW-DF2 (3%). In the 38 quickest of 64 cases that were repeated whole, r²SCAN+rVV10's values differed by a median 0.013 eV (1%). But three of those searches ended with another path or site, and had values up to fourfold, or 1.5 eV, apart. RPBE has no dispersion term, so can put a state that dispersion binds, as it does a large adsorbed molecule, far too high. The methods' agreement is therefore also counted without it."], "members": [{"member": "4H-SiC, at two neighbouring top atoms (Si–CH₃ and Si–H)", "note": "Its own record lists a doubt.", "r²SCAN+rVV10": 3.43, "HSE06-D3(BJ)": 3.48, "rev-vdW-DF2": 3.18, "RPBE": 3.19}, {"member": "Al₀.₅Ga₀.₅N, at two neighbouring top atoms (Ga–CH₃ and Ga–H), with one top atom in four uncovered", "r²SCAN+rVV10": 2.41, "HSE06-D3(BJ)": 2.53, "rev-vdW-DF2": 2.22, "RPBE": 2.23}], "agreement": {"margin": 0.03, "all methods but RPBE": {"on_each_member's_sign": {"agree": 2, "disagree": 0}, "on_each_pair's_order": {"agree": 1, "disagree": 0}}, "all methods": {"on_each_member's_sign": {"agree": 2, "disagree": 0}, "on_each_pair's_order": {"agree": 1, "disagree": 0}}, "HSE06-D3(BJ) against r²SCAN+rVV10": {"on_each_member's_sign": {"agree": 2, "disagree": 0}, "on_each_pair's_order": {"agree": 1, "disagree": 0}, "mean_difference": 0.085, "mean_absolute_difference_as_percent_of_the_mean_size": 2.9, "mean_absolute_difference_in_changes_between_members_as_percent_of_their_mean_size": 6.9}, "rev-vdW-DF2 against r²SCAN+rVV10": {"on_each_member's_sign": {"agree": 2, "disagree": 0}, "on_each_pair's_order": {"agree": 1, "disagree": 0}, "mean_difference": -0.22, "mean_absolute_difference_as_percent_of_the_mean_size": 7.5, "mean_absolute_difference_in_changes_between_members_as_percent_of_their_mean_size": 5.9}, "RPBE against r²SCAN+rVV10": {"on_each_member's_sign": {"agree": 2, "disagree": 0}, "on_each_pair's_order": {"agree": 1, "disagree": 0}, "mean_difference": -0.21, "mean_absolute_difference_as_percent_of_the_mean_size": 7.2, "mean_absolute_difference_in_changes_between_members_as_percent_of_their_mean_size": 5.9}}}, {"quantity": "the largest rise on the whole way from the reactants to the products, any desorption included, in eV", "methods_and_checks": ["Plane-wave PAW DFT on slabs in VASP 6.6.1, with no zero-point terms. A learned potential proposed the structures, r²SCAN+rVV10 converged them, and any other method is a single point on those. This sort of step missed our check against measurements. Against 6 measured barriers to the desorption of H₂ from Si, Ge and diamond, and of HCl and HBr from Ge, with zero-point terms added and the lowest of our mechanisms for each, r²SCAN+rVV10 was off by 0.33 eV on average (15% of their mean size), and too high in 4. On the same structures the error was 0.34 eV (15%) in HSE06-D3(BJ), 0.43 eV (19%) in rev-vdW-DF2, 0.49 eV (21%) in RPBE. Of 8 differences over 0.3 eV between those cases, r²SCAN+rVV10 had the right sign in 8, and was off by 0.63 eV (39%) on average. Most of the references rest on desorption peaks with an assumed prefactor, and are uncertain by about 15%. The largest misses, on diamond, are each for one mechanism. These checks, and any counts of repeated searches, are from calculations in our DFT code, another code. On our DFT code's structures for 81 cases, VASP's barriers and energies differed from that code's by a mean 0.016 eV in r²SCAN+rVV10 (1.4% of their mean size), by 0.009 eV or less in HSE06-D3(BJ) and RPBE (under 1%), and by 0.031 eV in rev-vdW-DF2 (3%). In the 38 quickest of 64 cases that were repeated whole, r²SCAN+rVV10's values differed by a median 0.013 eV (1%). But three of those searches ended with another path or site, and had values up to fourfold, or 1.5 eV, apart. RPBE has no dispersion term, so can put a state that dispersion binds, as it does a large adsorbed molecule, far too high. The methods' agreement is therefore also counted without it."], "members": [{"member": "4H-SiC, at two neighbouring top atoms (Si–CH₃ and Si–H)", "note": "Its own record lists a doubt.", "r²SCAN+rVV10": 3.43, "HSE06-D3(BJ)": 3.48, "rev-vdW-DF2": 3.18, "RPBE": 3.19}, {"member": "Al₀.₅Ga₀.₅N, at two neighbouring top atoms (Ga–CH₃ and Ga–H), with one top atom in four uncovered", "r²SCAN+rVV10": 2.41, "HSE06-D3(BJ)": 2.53, "rev-vdW-DF2": 2.22, "RPBE": 2.23}], "agreement": {"margin": 0.03, "all methods but RPBE": {"on_each_member's_sign": {"agree": 2, "disagree": 0}, "on_each_pair's_order": {"agree": 1, "disagree": 0}}, "all methods": {"on_each_member's_sign": {"agree": 2, "disagree": 0}, "on_each_pair's_order": {"agree": 1, "disagree": 0}}, "HSE06-D3(BJ) against r²SCAN+rVV10": {"on_each_member's_sign": {"agree": 2, "disagree": 0}, "on_each_pair's_order": {"agree": 1, "disagree": 0}, "mean_difference": 0.085, "mean_absolute_difference_as_percent_of_the_mean_size": 2.9, "mean_absolute_difference_in_changes_between_members_as_percent_of_their_mean_size": 6.9}, "rev-vdW-DF2 against r²SCAN+rVV10": {"on_each_member's_sign": {"agree": 2, "disagree": 0}, "on_each_pair's_order": {"agree": 1, "disagree": 0}, "mean_difference": -0.22, "mean_absolute_difference_as_percent_of_the_mean_size": 7.5, "mean_absolute_difference_in_changes_between_members_as_percent_of_their_mean_size": 5.9}, "RPBE against r²SCAN+rVV10": {"on_each_member's_sign": {"agree": 2, "disagree": 0}, "on_each_pair's_order": {"agree": 1, "disagree": 0}, "mean_difference": -0.21, "mean_absolute_difference_as_percent_of_the_mean_size": 7.2, "mean_absolute_difference_in_changes_between_members_as_percent_of_their_mean_size": 5.9}}}, {"quantity": "the reaction energy, in eV", "methods_and_checks": ["Plane-wave PAW DFT on slabs in VASP 6.6.1, with no zero-point terms. A learned potential proposed the structures, r²SCAN+rVV10 converged them, and any other method is a single point on those. This sort of step missed our check against measurements. Against 6 measured barriers to the desorption of H₂ from Si, Ge and diamond, and of HCl and HBr from Ge, with zero-point terms added and the lowest of our mechanisms for each, r²SCAN+rVV10 was off by 0.33 eV on average (15% of their mean size), and too high in 4. On the same structures the error was 0.34 eV (15%) in HSE06-D3(BJ), 0.43 eV (19%) in rev-vdW-DF2, 0.49 eV (21%) in RPBE. Of 8 differences over 0.3 eV between those cases, r²SCAN+rVV10 had the right sign in 8, and was off by 0.63 eV (39%) on average. Most of the references rest on desorption peaks with an assumed prefactor, and are uncertain by about 15%. The largest misses, on diamond, are each for one mechanism. These checks, and any counts of repeated searches, are from calculations in our DFT code, another code. On our DFT code's structures for 81 cases, VASP's barriers and energies differed from that code's by a mean 0.016 eV in r²SCAN+rVV10 (1.4% of their mean size), by 0.009 eV or less in HSE06-D3(BJ) and RPBE (under 1%), and by 0.031 eV in rev-vdW-DF2 (3%). In the 38 quickest of 64 cases that were repeated whole, r²SCAN+rVV10's values differed by a median 0.013 eV (1%). But three of those searches ended with another path or site, and had values up to fourfold, or 1.5 eV, apart. RPBE has no dispersion term, so can put a state that dispersion binds, as it does a large adsorbed molecule, far too high. The methods' agreement is therefore also counted without it."], "members": [{"member": "4H-SiC, at two neighbouring top atoms (Si–CH₃ and Si–H)", "note": "Its own record lists a doubt.", "r²SCAN+rVV10": 3.02, "HSE06-D3(BJ)": 3.19, "rev-vdW-DF2": 2.99, "RPBE": 2.34}, {"member": "Al₀.₅Ga₀.₅N, at two neighbouring top atoms (Ga–CH₃ and Ga–H), with one top atom in four uncovered", "r²SCAN+rVV10": 2.09, "HSE06-D3(BJ)": 2.28, "rev-vdW-DF2": 1.97, "RPBE": 1.4}], "agreement": {"margin": 0.03, "all methods but RPBE": {"on_each_member's_sign": {"agree": 2, "disagree": 0}, "on_each_pair's_order": {"agree": 1, "disagree": 0}}, "all methods": {"on_each_member's_sign": {"agree": 2, "disagree": 0}, "on_each_pair's_order": {"agree": 1, "disagree": 0}}, "HSE06-D3(BJ) against r²SCAN+rVV10": {"on_each_member's_sign": {"agree": 2, "disagree": 0}, "on_each_pair's_order": {"agree": 1, "disagree": 0}, "mean_difference": 0.18, "mean_absolute_difference_as_percent_of_the_mean_size": 7.0, "mean_absolute_difference_in_changes_between_members_as_percent_of_their_mean_size": 2.2}, "rev-vdW-DF2 against r²SCAN+rVV10": {"on_each_member's_sign": {"agree": 2, "disagree": 0}, "on_each_pair's_order": {"agree": 1, "disagree": 0}, "mean_difference": -0.075, "mean_absolute_difference_as_percent_of_the_mean_size": 2.9, "mean_absolute_difference_in_changes_between_members_as_percent_of_their_mean_size": 9.7}, "RPBE against r²SCAN+rVV10": {"on_each_member's_sign": {"agree": 2, "disagree": 0}, "on_each_pair's_order": {"agree": 1, "disagree": 0}, "mean_difference": -0.685, "mean_absolute_difference_as_percent_of_the_mean_size": 26.8, "mean_absolute_difference_in_changes_between_members_as_percent_of_their_mean_size": 1.1}}}]}